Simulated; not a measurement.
{"formula": "CuInZrSeS2", "space_group": "Cmcm", "property": "electronic permittivity and Born charges", "method": {"name": "HSE06 perturbation theory, with the ions held, on the structure from r²SCAN", "program": "dft", "known_error": "In our tests of HSE06 on 19 crystals without moments, the electronic permittivity was typically 2% from the measured one, and at worst 35% too low."}, "notes": ["The structure's stability wasn't tested in HSE06.", "The remaining notes are on the crystal's structure and ground state.", "r²SCAN puts Cu's and Ag's filled d levels too high, so such a compound's gap is typically 0.6 to 1.1 eV too narrow, and can close."], "caution": "Some of these results are doubtful; see the notes after them.", "values": {"electronic_permittivity": null, "refractive_index": null, "principal_refractive_indices": null, "birefringence": null, "reflectance_below_the_gap": null, "electronic_polarisability_Å3_per_formula_unit": null, "electronic_permittivity_tensor": null, "born_charges_e": null}, "structure": {"cell": {"a": 3.74, "b": 14.302, "c": 10.024}, "sites": [["Cu", "4c", 0, 0.464, 0.25], ["In", "4c", 0, 0.7577, 0.25], ["Zr", "4a", 0, 0, 0], ["Se", "4c", 0, 0.0745, 0.25], ["S", "8f", 0, 0.3806, 0.0572]], "relaxed_in": "r²SCAN", "starting_structure": "a calculated one from the Open Quantum Materials Database"}, "ground_state": {"method": "r²SCAN", "program": "dft", "energy_above_hull_meV_per_atom": 82, "magnetic_order": "none"}, "notes_on_the_results": {"notes": ["Those differ slightly, which adds to the error of any difference between the runs, and can by itself fail a check.", "The numbers that follow are only as calculated, and are too unsure to count as results. The response to a field didn't converge with the k-points of our usual mesh, and no finer one was run.", "Electronic permittivity ε∞, with the ions held: 9.65 along a, 8.89 along b and 10.32 along c, with a mean of 9.62. Well below the gap and above the vibrations, the mean gives a refractive index of 3.101, and the birefringence is 0.231.", "Born charges in e, as means over directions: Cu +0.03 (principal values −0.41, +0.18 and +0.30), In +2.58 (principal values +1.73, +2.37 and +3.66), Zr +6.00 (principal values +3.01, +6.99 and +7.99), Se −2.79 (principal values −4.72, −2.10 and −1.55), S −2.91 (principal values −3.99, −3.04 and −1.69).", "Where the gap without exact exchange is narrow or closed, as it is here, HSE06's electronic permittivity can be far off."]}, "run_times": {"this_property": ["HSE06 single point (12 atoms, 48 k-points): 19 s on 16 vCPUs (Intel Xeon).", "HSE06 DFPT permittivity and Born charges with their ground state (12 atoms, 48 k-points): 35 min on 32 vCPUs (Intel Xeon).", "r²SCAN DFPT permittivity and Born charges with their ground state (12 atoms, 48 k-points): 2.7 min on 16 vCPUs (Intel Xeon).", "r²SCAN DFPT permittivity and Born charges with their ground state (12 atoms, 144 k-points, further k-points of its own for the field's response): 96 s on 16 vCPUs (AMD EPYC).", "Together these used 20 vCPU-hours."]}}